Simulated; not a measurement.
{"formula": "MgFe6Ga6", "space_group": "Immm", "property": "altermagnetism and spin splitting", "method": {"name": "r²SCAN", "program": "dft", "known_error": "Its classing of a given order agreed with a second analysis for all 137 antiferromagnets in our tests, so it is as sure as the calculated order and structure."}, "notes": ["The remaining notes are on the crystal's structure and ground state.", "r²SCAN can give a metal moments that are too large, or that the real one lacks, and can choose the wrong order."], "structure": {"cell": {"a": 4.992, "b": 8.463, "c": 8.614}, "sites": [["Mg", "2a", 0, 0, 0], ["Fe", "4h", 0, 0.254, 0.5], ["Fe", "8k", 0.25, 0.25, 0.25], ["Ga", "4g", 0, 0.3148, 0], ["Ga", "4i", 0, 0, 0.3401], ["Ga", "4j", 0.5, 0, 0.1763]], "relaxed_in": "r²SCAN", "starting_structure": "a calculated one, made by putting other elements into a structure from the Materials Project or the Crystallography Open Database and relaxing it with the learned potential PET-OMat"}, "values": {"is_altermagnet": false, "largest_spin_moment_within_a_sphere_μB": 2.44, "best_other_order_less_best_altermagnet_meV_per_magnetic_atom": -106}, "ground_state": {"method": "r²SCAN", "program": "dft", "energy_above_hull_meV_per_atom": 0, "magnetic_order": "antiferromagnetic"}, "notes_on_the_results": {"notes": ["In the calculated order, spins are parallel out to 2.50 Å, and opposed in all of the Fe1–Fe1 pairs at 4.16 Å and in all of the Fe2–Fe2 pairs at 4.23 Å. An element's sites are numbered as they come in the structure. The real crystal's pattern can be another.", "It isn't an altermagnet, since a translation takes one spin's atoms to the other's, which makes the two spins' bands the same at every k-point. Of the orders that were searched, the best altermagnet lies 106 meV per Fe higher. That compares the best order of each sort on the structure and k-points of the search's rougher runs, and so leaves out what each gains by relaxing."]}}